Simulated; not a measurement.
{"formula": "Mg2Sn", "space_group": "Fm-3m", "property": "an insulator's onset of absorption, refractive index and limiting solar efficiency", "method": {"name": "an absorption spectrum, starting from the crystal as relaxed in r²SCAN", "program": "dft", "settings": {"gap": "own", "wavelength": 589, "thickness": 500}, "run_in": "r²SCAN", "by_quantity": ["optical gap: r²SCAN with independent particles and r²SCAN's gap, where absorption reaches 1 per μm; by direct transitions alone, 1.82 eV above the indirect gap", "birefringence: r²SCAN with independent particles and r²SCAN's gap, at long wavelengths; in size", "electronic permittivity: r²SCAN with independent particles and r²SCAN's gap", "refractive index: r²SCAN with independent particles and r²SCAN's gap, at long wavelengths"], "in_general": "Direct transitions are summed as independent particles, usually on r²SCAN's bands, and all are moved by one shift, to the chosen method's least direct gap. Excitons, local fields, phonons and spin–orbit coupling are left out. Abbe numbers are typically a quarter too high, and absorption near the edge is often only half the measured. The DFT code gives the shifted dielectric function and the gap's transitions, from few k-points, since it interpolates by k·p theory. Our own scripts work out the absorption, indices, Kane energy and a film's limiting efficiency under NREL's ASTM G173 spectrum."}, "values": {"photon_energy_at_which_absorption_reaches_1_per_μm_in_eV": "2.01 (by direct transitions alone, 1.82 eV above the indirect gap)", "height_of_the_onset_of_absorption_above_the_band_gap_in_eV": 1.82, "Kane_energy_of_the_transition_across_the_least_direct_gap_in_eV": 12.29, "spread_of_the_onset_of_absorption_between_polarisations_in_eV": 0, "absorption_coefficient_at_589_nm_in_per_μm": 23.75, "limiting_solar_efficiency_of_a_film_500_nm_thick_in_%": 0.1, "refractive_index_at_589_nm": 6.32, "refractive_index_at_589_nm_if_that_lies_below_the_direct_gap": null, "long-wave_refractive_index_by_independent_particles": 3.95, "electronic_permittivity_by_independent_particles": 15.6, "birefringence_at_589_nm": 0, "birefringence_at_589_nm_if_that_lies_below_the_direct_gap": null, "long-wave_birefringence_by_independent_particles": 0, "Abbe_number": null}, "structure": {"cell": {"a": 6.761}, "sites": [["Mg", "8c", 0.25, 0.25, 0.25], ["Sn", "4a", 0, 0, 0]], "relaxed_in": "r²SCAN", "starting_structure": "a measured one from the Crystallography Open Database"}, "notes_on_the_results": {"notes": ["Optical spectrum by independent particles, in the DFT code with r²SCAN, without excitons, local fields, phonons or spin–orbit coupling. The least direct gap is the same as in r²SCAN, 2.01 eV. The band gap in r²SCAN is 0.20 eV, and without phonons nothing is absorbed between the two.", "The transition across r²SCAN's least direct gap, at L, is allowed: its Kane energy 2|p|²/m is 12.29 eV, as a mean over polarisations. That is summed over the 2 transitions within about 0.03 eV of the lowest.", "Averaged over polarisations, absorption reaches 1 per μm (10⁴ cm⁻¹) at 2.01 eV, which is 1.82 eV above the band gap of 0.20 eV, and 10 per μm at 2.02 eV. At 589 nm (2.10 eV) it is 24 per μm.", "Up to 9 eV, the mean ε₂ has a peak of 67 at 2.7 eV.", "With the ions held, the mean permittivity is 15.60 in the static limit, for a long-wave index of 3.95. At 589 nm the refractive index is 6.32. That photon's energy lies above the direct gap, so the index there is the real part of a complex one, and can change fast with the wavelength. The index rises by 2.1705 from 656 to 486 nm, for an Abbe number of 2.4, which doesn't count, since the crystal absorbs at or near those wavelengths.", "Sunlight (AM1.5G) offers 69.0 mA/cm² above the band gap of 0.20 eV, of which a film 500 nm thick on a mirror, with no reflection at its front, absorbs 14.3 by direct transitions. With only the radiative loss of a perfect absorber with that gap, the film's efficiency would be 0.1%."]}, "run_times": {"this_calculation": ["r²SCAN single point with independent-particle optics, 2 runs (3 atoms, 432 k-points): 2 s (1 k-point for the optics, 7 empty bands) and 9 s (15 empty bands) on 4 vCPUs."]}}